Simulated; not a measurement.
{"series": "On surfaces of GaF₃, a metal atom takes 2 HCOO in exchange for the surface's halide", "what_changes": "the face or the site", "about": "These values are gathered from the members' own records, and the series may have further members that aren't given here. A pair of members is compared in the methods that have both. The methods disagree on it if two put it in opposite orders, each by more than any stated margin, and it's otherwise too close to tell if one is within that margin. Signs are counted likewise. A percentage is null where the mean size is within the margin. Agreement between methods doesn't show that they're right.", "quantities": [{"quantity": "the energy to take up the last ligand from its acid, in eV", "methods_and_checks": ["A model of a step in thermal atomic layer etching. Materials and reagents are varied systematically, so this pair needn't be a known or workable etch. Each value is the energy of its equation's right side less the left, so a large positive one is a very unfavourable step. What isn't in square brackets is a gas. Each gas is the one written molecule, though some would condense or form dimers, as those of Al and Ga do strongly. Plane-wave PAW DFT, with no zero-point terms. Learned potentials proposed the structures, r²SCAN+rVV10 converged them, and any other method is a single point on those. RPBE has no dispersion term, so can put a state that dispersion binds, as it does a large adsorbed molecule, far too high. This sort missed our check against the temperatures at which chlorosilanes and TiCl₄ begin to etch fluoride powders, which tests only an order. Over 17 cases, the energy of an atom's whole removal from one flat face in r²SCAN+rVV10 put 28 of 38 like pairs (74%) in the measured order, where the mark was 75% and chance gives 50%. Those cases rest on seven slabs, and no other ligand or sort of surface was tested. With two or more ligands on the atom, one search alone can miss a far lower form. "], "members": [{"member": "GaF₃(01-12) at its fivefold site", "note": "[Ga with 1 HCOO] + HCOOH → [Ga with 2 HCOO] + HF. By a learned potential, the surface with 2 HCOO on its Ga atom and 2 F fewer is metastable by about 1.1 eV.", "r²SCAN+rVV10": -0.38, "HSE06-D3(BJ)": -0.2, "rev-vdW-DF2": -0.22, "RPBE": 0.48, "ωB97M-V": -0.38}, {"member": "GaF₃(01-12) at its sixfold site", "note": "[Ga with 1 HCOO] + HCOOH → [Ga with 2 HCOO] + HF. By a learned potential, the surface with 2 HCOO on its Ga atom and 2 F fewer is metastable by about 0.7 eV.", "r²SCAN+rVV10": -0.45, "HSE06-D3(BJ)": -0.33, "rev-vdW-DF2": -0.32, "RPBE": 0.26, "ωB97M-V": -0.45}, {"member": "GaF₃(01-12) with one added GaF₃ unit", "note": "[Ga with 1 HCOO] + HCOOH → [Ga with 2 HCOO] + HF. By a learned potential, the surface with 1 HCOO on its Ga atom and 1 F fewer is metastable by about 1.0 eV.", "r²SCAN+rVV10": -0.64, "HSE06-D3(BJ)": -0.6, "rev-vdW-DF2": -0.55, "RPBE": -0.12, "ωB97M-V": -0.65}, {"member": "amorphous GaF₃", "note": "[Ga with 1 HCOO] + HCOOH → [Ga with 2 HCOO] + HF. Its own record lists a doubt.", "r²SCAN+rVV10": -0.28, "HSE06-D3(BJ)": -0.25, "rev-vdW-DF2": -0.21, "RPBE": 0.0, "ωB97M-V": -0.28}], "agreement": {"margin": 0.03, "all methods but RPBE": {"on_each_member's_sign": {"agree": 4, "disagree": 0}, "on_each_pair's_order": {"agree": 5, "disagree": 1}}, "all methods": {"on_each_member's_sign": {"agree": 1, "disagree": 2, "too_close_to_tell": 1}, "on_each_pair's_order": {"agree": 4, "disagree": 2}}, "HSE06-D3(BJ) against r²SCAN+rVV10": {"on_each_member's_sign": {"agree": 4, "disagree": 0}, "on_each_pair's_order": {"agree": 5, "disagree": 1}, "mean_difference": 0.0925, "mean_absolute_difference_as_percent_of_the_mean_size": 21.1, "mean_absolute_difference_in_changes_between_members_as_percent_of_their_mean_size": 46.1}, "rev-vdW-DF2 against r²SCAN+rVV10": {"on_each_member's_sign": {"agree": 4, "disagree": 0}, "on_each_pair's_order": {"agree": 5, "disagree": 0, "too_close_to_tell": 1}, "mean_difference": 0.113, "mean_absolute_difference_as_percent_of_the_mean_size": 25.7, "mean_absolute_difference_in_changes_between_members_as_percent_of_their_mean_size": 27.0}, "ωB97M-V against r²SCAN+rVV10": {"on_each_member's_sign": {"agree": 4, "disagree": 0}, "on_each_pair's_order": {"agree": 6, "disagree": 0}, "mean_difference": -0.0025, "mean_absolute_difference_as_percent_of_the_mean_size": 0.6, "mean_absolute_difference_in_changes_between_members_as_percent_of_their_mean_size": 2.6}, "RPBE against r²SCAN+rVV10": {"on_each_member's_sign": {"agree": 1, "disagree": 2, "too_close_to_tell": 1}, "on_each_pair's_order": {"agree": 4, "disagree": 2}, "mean_difference": 0.593, "mean_absolute_difference_as_percent_of_the_mean_size": 135.4, "mean_absolute_difference_in_changes_between_members_as_percent_of_their_mean_size": 167.8}}}, {"quantity": "the energy for the atom to leave with its ligands, in eV", "methods_and_checks": ["A model of a step in thermal atomic layer etching. Materials and reagents are varied systematically, so this pair needn't be a known or workable etch. Each value is the energy of its equation's right side less the left, so a large positive one is a very unfavourable step. What isn't in square brackets is a gas. Each gas is the one written molecule, though some would condense or form dimers, as those of Al and Ga do strongly. Plane-wave PAW DFT, with no zero-point terms. Learned potentials proposed the structures, r²SCAN+rVV10 converged them, and any other method is a single point on those. RPBE has no dispersion term, so can put a state that dispersion binds, as it does a large adsorbed molecule, far too high. This sort missed our check against the temperatures at which chlorosilanes and TiCl₄ begin to etch fluoride powders, which tests only an order. Over 17 cases, the energy of an atom's whole removal from one flat face in r²SCAN+rVV10 put 28 of 38 like pairs (74%) in the measured order, where the mark was 75% and chance gives 50%. Those cases rest on seven slabs, and no other ligand or sort of surface was tested. With two or more ligands on the atom, one search alone can miss a far lower form. "], "members": [{"member": "GaF₃(01-12) at its fivefold site", "note": "[Ga with 2 HCOO] → [vacancy] + GaF(HCOO)₂. By a learned potential, the surface with 2 HCOO on its Ga atom and 2 F fewer is metastable by about 1.1 eV. In r²SCAN+rVV10 the vacancy can heal by 1.1 eV.", "r²SCAN+rVV10": 5.67, "HSE06-D3(BJ)": 4.95, "rev-vdW-DF2": 4.45, "RPBE": 2.03, "ωB97M-V": 5.52}, {"member": "GaF₃(01-12) at its sixfold site", "note": "[Ga with 2 HCOO] → [vacancy] + GaF(HCOO)₂. By a learned potential, the surface with 2 HCOO on its Ga atom and 2 F fewer is metastable by about 0.7 eV. In r²SCAN+rVV10 the vacancy can heal by 1.0 eV.", "r²SCAN+rVV10": 5.65, "HSE06-D3(BJ)": 4.96, "rev-vdW-DF2": 4.43, "RPBE": 2.03, "ωB97M-V": 5.43}, {"member": "GaF₃(01-12) with one added GaF₃ unit", "note": "[Ga with 2 HCOO] → [vacancy] + GaF(HCOO)₂. By a learned potential, the surface with 2 HCOO on its Ga atom and 2 F fewer is metastable by about 0.4 eV.", "r²SCAN+rVV10": 3.65, "HSE06-D3(BJ)": 3.21, "rev-vdW-DF2": 2.82, "RPBE": 1.11, "ωB97M-V": 3.58}, {"member": "amorphous GaF₃", "note": "[Ga with 2 HCOO] → [vacancy] + GaF(HCOO)₂. In r²SCAN+rVV10 the vacancy can heal by 0.1 eV. Its own record lists a doubt.", "r²SCAN+rVV10": 3.21, "HSE06-D3(BJ)": 2.9, "rev-vdW-DF2": 2.51, "RPBE": 1.28, "ωB97M-V": 3.14}], "agreement": {"margin": 0.03, "all methods but RPBE": {"on_each_member's_sign": {"agree": 4, "disagree": 0}, "on_each_pair's_order": {"agree": 5, "disagree": 0, "too_close_to_tell": 1}}, "all methods": {"on_each_member's_sign": {"agree": 4, "disagree": 0}, "on_each_pair's_order": {"agree": 4, "disagree": 1, "too_close_to_tell": 1}}, "HSE06-D3(BJ) against r²SCAN+rVV10": {"on_each_member's_sign": {"agree": 4, "disagree": 0}, "on_each_pair's_order": {"agree": 5, "disagree": 0, "too_close_to_tell": 1}, "mean_difference": -0.54, "mean_absolute_difference_as_percent_of_the_mean_size": 11.9, "mean_absolute_difference_in_changes_between_members_as_percent_of_their_mean_size": 15.8}, "rev-vdW-DF2 against r²SCAN+rVV10": {"on_each_member's_sign": {"agree": 4, "disagree": 0}, "on_each_pair's_order": {"agree": 5, "disagree": 0, "too_close_to_tell": 1}, "mean_difference": -0.993, "mean_absolute_difference_as_percent_of_the_mean_size": 21.8, "mean_absolute_difference_in_changes_between_members_as_percent_of_their_mean_size": 20.8}, "ωB97M-V against r²SCAN+rVV10": {"on_each_member's_sign": {"agree": 4, "disagree": 0}, "on_each_pair's_order": {"agree": 5, "disagree": 0, "too_close_to_tell": 1}, "mean_difference": -0.128, "mean_absolute_difference_as_percent_of_the_mean_size": 2.8, "mean_absolute_difference_in_changes_between_members_as_percent_of_their_mean_size": 5.7}, "RPBE against r²SCAN+rVV10": {"on_each_member's_sign": {"agree": 4, "disagree": 0}, "on_each_pair's_order": {"agree": 4, "disagree": 1, "too_close_to_tell": 1}, "mean_difference": -2.93, "mean_absolute_difference_as_percent_of_the_mean_size": 64.5, "mean_absolute_difference_in_changes_between_members_as_percent_of_their_mean_size": 66.2}}}, {"quantity": "the energy of the whole removal from this site, in eV", "methods_and_checks": ["A model of a step in thermal atomic layer etching. Materials and reagents are varied systematically, so this pair needn't be a known or workable etch. Each value is the energy of its equation's right side less the left, so a large positive one is a very unfavourable step. What isn't in square brackets is a gas. Each gas is the one written molecule, though some would condense or form dimers, as those of Al and Ga do strongly. Plane-wave PAW DFT, with no zero-point terms. Learned potentials proposed the structures, r²SCAN+rVV10 converged them, and any other method is a single point on those. RPBE has no dispersion term, so can put a state that dispersion binds, as it does a large adsorbed molecule, far too high. This sort missed our check against the temperatures at which chlorosilanes and TiCl₄ begin to etch fluoride powders, which tests only an order. Over 17 cases, the energy of an atom's whole removal from one flat face in r²SCAN+rVV10 put 28 of 38 like pairs (74%) in the measured order, where the mark was 75% and chance gives 50%. Those cases rest on seven slabs, and no other ligand or sort of surface was tested. With two or more ligands on the atom, one search alone can miss a far lower form. "], "members": [{"member": "GaF₃(01-12) at its fivefold site", "note": "[surface] + 2 HCOOH → [vacancy] + GaF(HCOO)₂ + 2 HF. In r²SCAN+rVV10 the vacancy can heal by 1.1 eV.", "r²SCAN+rVV10": 4.14, "HSE06-D3(BJ)": 3.7, "rev-vdW-DF2": 3.26, "RPBE": 2.06, "ωB97M-V": 3.99}, {"member": "GaF₃(01-12) at its sixfold site", "note": "[surface] + 2 HCOOH → [vacancy] + GaF(HCOO)₂ + 2 HF. In r²SCAN+rVV10 the vacancy can heal by 1.0 eV.", "r²SCAN+rVV10": 4.05, "HSE06-D3(BJ)": 3.57, "rev-vdW-DF2": 3.16, "RPBE": 1.84, "ωB97M-V": 3.83}, {"member": "GaF₃(01-12) with one added GaF₃ unit", "note": "[surface] + 2 HCOOH → [vacancy] + GaF(HCOO)₂ + 2 HF.", "r²SCAN+rVV10": 2.39, "HSE06-D3(BJ)": 1.95, "rev-vdW-DF2": 1.69, "RPBE": 0.73, "ωB97M-V": 2.24}, {"member": "amorphous GaF₃", "note": "[surface] + 2 HCOOH → [vacancy] + GaF(HCOO)₂ + 2 HF. In r²SCAN+rVV10 the vacancy can heal by 0.1 eV. Its own record lists a doubt.", "r²SCAN+rVV10": 2.49, "HSE06-D3(BJ)": 2.25, "rev-vdW-DF2": 1.99, "RPBE": 1.47, "ωB97M-V": 2.42}], "agreement": {"margin": 0.03, "all methods but RPBE": {"on_each_member's_sign": {"agree": 4, "disagree": 0}, "on_each_pair's_order": {"agree": 6, "disagree": 0}}, "all methods": {"on_each_member's_sign": {"agree": 4, "disagree": 0}, "on_each_pair's_order": {"agree": 6, "disagree": 0}}, "HSE06-D3(BJ) against r²SCAN+rVV10": {"on_each_member's_sign": {"agree": 4, "disagree": 0}, "on_each_pair's_order": {"agree": 6, "disagree": 0}, "mean_difference": -0.4, "mean_absolute_difference_as_percent_of_the_mean_size": 12.2, "mean_absolute_difference_in_changes_between_members_as_percent_of_their_mean_size": 10.6}, "rev-vdW-DF2 against r²SCAN+rVV10": {"on_each_member's_sign": {"agree": 4, "disagree": 0}, "on_each_pair's_order": {"agree": 6, "disagree": 0}, "mean_difference": -0.742, "mean_absolute_difference_as_percent_of_the_mean_size": 22.7, "mean_absolute_difference_in_changes_between_members_as_percent_of_their_mean_size": 19.8}, "ωB97M-V against r²SCAN+rVV10": {"on_each_member's_sign": {"agree": 4, "disagree": 0}, "on_each_pair's_order": {"agree": 6, "disagree": 0}, "mean_difference": -0.147, "mean_absolute_difference_as_percent_of_the_mean_size": 4.5, "mean_absolute_difference_in_changes_between_members_as_percent_of_their_mean_size": 6.6}, "RPBE against r²SCAN+rVV10": {"on_each_member's_sign": {"agree": 4, "disagree": 0}, "on_each_pair's_order": {"agree": 6, "disagree": 0}, "mean_difference": -1.74, "mean_absolute_difference_as_percent_of_the_mean_size": 53.3, "mean_absolute_difference_in_changes_between_members_as_percent_of_their_mean_size": 58.6}}}]}